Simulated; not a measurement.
{"formula": "Cs2In2(Te4O10)(TeO3)2", "space_group": "P-1", "property": "relaxed structure and ground state", "method": {"name": "r²SCAN", "program": "dft", "spin_orbit_shift_from": {"band gap": "r²SCAN+SOC", "formation energy": "r²SCAN+SOC"}, "in_general": "The crystal is relaxed with density functional theory in a plane-wave PAW code, using r²SCAN, a meta-GGA functional, with spin. DFT starts from a learned potential's guess (PET-MAD or PET-OMat) where that lies near the starting structure, and from the starting structure too where the guess goes far. A few collinear magnetic orders are tried wherever a moment survives, and the relaxation keeps the starting symmetry unless such an order lowers it. All this is at 0 K, for perfectly ordered crystals, without zero-point energy, spin–orbit coupling, a Hubbard U or long-range dispersion forces."}, "notes": ["Its formula, as written here, counts as 2 formula units."], "structure": {"cell": {"a": 5.831, "b": 7.849, "c": 11.349, "alpha": 79.27, "beta": 89.44, "gamma": 70.03}, "sites": [["Cs", "2i", 0.1743, 0.6128, 0.3385], ["In", "1a", 0, 0, 0], ["In", "1f", 0.5, 0, 0.5], ["Te", "2i", 0.0721, 0.8276, 0.6524], ["Te", "2i", 0.2191, 0.5136, 0.9206], ["Te", "2i", 0.4856, 0.0227, 0.1655], ["O", "2i", 0.1108, 0.4708, 0.1016], ["O", "2i", 0.1683, 0.222, 0.4278], ["O", "2i", 0.1724, 0.7611, 0.9194], ["O", "2i", 0.2278, 0.5778, 0.7341], ["O", "2i", 0.2413, 0.127, 0.9025], ["O", "2i", 0.2761, 0.8928, 0.1477], ["O", "2i", 0.2884, 0.8168, 0.5296], ["O", "2i", 0.4076, 0.0775, 0.6733]], "relaxed_in": "r²SCAN", "starting_structure": "a measured one from the Crystallography Open Database", "before_relaxation": {"space_group": "P-1", "cell": {"a": 5.808, "b": 7.746, "c": 11.288, "alpha": 79.55, "beta": 89.42, "gamma": 69.38}, "sites": [["Cs", "2i", 0.1813, 0.61, 0.3391], ["In", "1a", 0, 0, 0], ["In", "1f", 0.5, 0, 0.5], ["Te", "2i", 0.0766, 0.8259, 0.6523], ["Te", "2i", 0.2215, 0.5085, 0.9205], ["Te", "2i", 0.4861, 0.0241, 0.1659], ["O", "2i", 0.1107, 0.465, 0.1026], ["O", "2i", 0.1648, 0.2218, 0.4293], ["O", "2i", 0.184, 0.7561, 0.9228], ["O", "2i", 0.2338, 0.5731, 0.7342], ["O", "2i", 0.2395, 0.1287, 0.9023], ["O", "2i", 0.2743, 0.8955, 0.1481], ["O", "2i", 0.2936, 0.8137, 0.5306], ["O", "2i", 0.4068, 0.0767, 0.6727]]}}, "values": {"volume_Å3_per_atom": 18.42, "density_g_per_cm3": 5.26, "formation_energy_eV_per_atom": -1.395, "cohesive_energy_eV_per_atom": 3.9, "band_gap_eV": 3.55, "least_direct_gap_eV": 3.6, "formation_energy_with_spin_orbit_eV_per_atom": -1.382, "band_gap_with_spin_orbit_eV": 3.53, "magnetic_order": "none"}, "measured": ["Measured at 298 K: a = 5.808 Å, b = 7.746 Å, c = 11.288 Å, α = 79.55°, β = 89.42° and γ = 69.38° (Bae et al., Inorganic Chemistry, 2014; COD 4341257). The relaxed volume is 2.6% larger. In the measured cell, the relaxed fractional coordinates put every atom within 0.08 Å of its measured place."], "notes_on_the_results": {"notes": ["Relaxed Cs₂In₂(Te₄O₁₀)(TeO₃)₂ (its formula unit is taken as CsInTe₃O₈): space group P-1, 26 atoms in the primitive cell, 18.42 Å³ per atom, 5.26 g/cm³", "Neighbours: Cs has 10 O at 2.99 to 3.80 Å [1 more O at 3.97 Å]. In1 and In2 have 6 O at 2.16 to 2.17 Å [InO₆ octahedron, angles 87 to 93°]. Te1 and Te3 have 3 O at 1.86 to 1.91 Å [TeO₃ trigonal pyramid]. Te2 has 4 O at 1.86 to 2.14 Å. O1 has 2 Te at 1.90 and 2.14 Å (102° apart) and 1 Cs at 3.17 Å. O2 and O7 have 1 Te at 1.86 Å, 1 In at 2.16 to 2.17 Å (Te–O–In 120 to 121°) and 2 Cs (1 at 3.06 to 3.12 and 1 at 3.48 to 3.80 Å). O3 has 1 Te at 1.86 Å and 1 In at 2.17 Å (Te–O–In 147°). O4 has 2 Te at 1.91 and 2.09 Å (119° apart) and 2 Cs at 3.36 and 3.45 Å. O5 and O8 have 1 Te at 1.87 to 1.88 Å, 1 In at 2.17 Å (Te–O–In 119 to 137°) and 1 Cs at 3.42 to 3.49 Å. O6 has 1 Te at 1.87 Å, 1 In at 2.17 Å (Te–O–In 119°) and 1 Cs at 2.99 Å. The shortest Cs–Te distance is 4.15 Å.", "Formation energy: −1.395 eV per atom, from bcc Cs (space group Im-3m), tetragonal In (space group I4/mmm), trigonal Te (space group P3_121) and O₂ molecules.", "Magnetism: no moments survive from a start with parallel spins.", "Band gap (r²SCAN): 3.55 eV, indirect, from a point near k = (0.22, 0.54, 0.47) to a point near k = (0.5, 0.3, 0.33). The least direct gap is 3.60 eV, at a point near k = (0.43, 0.62, 0.54). Here k is in the reciprocal axes of the conventional cell.", "Band gap in r²SCAN, with spin–orbit coupling: 3.53 eV, against 3.55 eV without it. With it the least direct gap is 3.58 eV.", "In r²SCAN the coupling raises the formation energy by 0.013 eV per atom, to −1.382."]}, "run_times": {"this_calculation": ["The learned potential PET-MAD, first guess at the structure, which DFT may not use (26 atoms): 19 s on 4 vCPUs (Intel Xeon).", "r²SCAN single point, 2 runs (26 atoms): 10 s (24 k-points, spin-polarised) and 14 s (100 k-points) on 16 vCPUs (AMD EPYC).", "r²SCAN single point (26 atoms, 18 k-points): 13 s on 4 vCPUs (AMD EPYC).", "r²SCAN relaxation (26 atoms, 24 k-points, 7 steps): 12 s on 16 vCPUs (AMD EPYC).", "r²SCAN single point with band energies, 4 runs (26 atoms, 24 k-points): from 7 s (bands at 15 k-points) to 26 s (bands at 111 k-points) on 16 vCPUs, summing to 53 s.", "r²SCAN+SOC single point with band energies (26 atoms, 18 k-points, bands at 16 k-points): 21 s on 16 vCPUs (AMD EPYC).", "Together these used 31 vCPU-minutes."]}}